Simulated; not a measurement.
{"formula": "ScMgZn17", "space_group": "R3m", "property": "plasma frequency and Fermi velocity", "method": {"name": "r²SCAN", "program": "The DFT code and BoltzTraP2 26.3.1", "known_error": "In our tests on 28 metals, its plasma frequencies missed the measured ones by 13% in the median and were mostly too high, most of all in the magnets Fe and FeSn, at 1.7 and 2.6 times the measured."}, "notes": ["BoltzTraP2 interpolated the bands from 1572 irreducible k-points. The sums over the Fermi surface are at 300 K, without spin–orbit coupling. The plasma frequency is Drude's, unscreened. All electrons are taken to have one mean free path λ, which isn't calculated. Correlations that make electrons heavier are left out."], "values": {"plasma_frequency_eV": 4.23, "rms_fermi_velocity_1e5_m_per_s": 6.71, "resistivity_times_mean_free_path_1e-16_ohm_m2": 19.4, "lowest_plasma_frequency_eV": 4.23, "highest_plasma_frequency_eV": 4.24, "resistivity_times_mean_free_path_along_best_axis_1e-16_ohm_m2": 19.4, "resistivity_times_mean_free_path_along_worst_axis_1e-16_ohm_m2": 19.4}, "structure": {"cell": {"a": 8.748, "c": 12.951}, "sites": [["Sc", "3a", 0, 0, -0.0004], ["Mg", "3a", 0, 0, 0.3023], ["Zn", "3a", 0, 0, 0.5632], ["Zn", "3a", 0, 0, 0.7662], ["Zn", "9b", 0.1612, 0.8388, 0.1508], ["Zn", "9b", 0.1684, 0.8316, 0.5012], ["Zn", "9b", 0.1691, 0.8309, 0.8443], ["Zn", "18c", 0.0298, 0.3608, 0.3322]], "relaxed_in": "r²SCAN", "starting_structure": "a calculated one from the Alexandria database"}, "ground_state": {"method": "r²SCAN", "program": "dft", "energy_above_hull_meV_per_atom": 22, "magnetic_order": "none"}, "notes_on_the_results": {"notes": ["The plasma frequency is 4.24 eV in the ab plane and 4.23 along c, with a root mean square of 4.23. On their own k-mesh, these sums have 0.23 states per eV and atom at the Fermi level."]}, "run_times": {"this_property": ["r²SCAN single point with band energies, 9 runs (19 atoms, 175 k-points): from 11 s (bands at 44 k-points) to 3.7 min (bands at 1,572 k-points) on 16 vCPUs, summing to 11 min.", "BoltzTraP2, band interpolation and Boltzmann transport, 5 runs (19 atoms, 6 bands): from 4 s (44 irreducible k-points) to 17 s (1,572 irreducible k-points) on 4 vCPUs (Intel Xeon), summing to 42 s.", "Together these used 2.9 vCPU-hours."]}}